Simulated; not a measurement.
{"formula": "Ba2ScGaTe5", "space_group": "Cmc2_1", "property": "refractive index and optical absorption", "method": {"name": "r²SCAN+rVV10 by independent particles, moved to HSE06's gap, without excitons, local fields, phonons or spin–orbit coupling", "program": "dft", "known_error": "In our tests on 54 crystals with direct gaps over 1.2 eV, it missed the refractive index measured below the gap by 3% on average, while Abbe numbers were about a quarter too high, and absorption near the edge was often only half the measured."}, "notes": ["If p, d or f levels of Te form a band edge, spin–orbit coupling mixes them, which can brighten a weak or forbidden transition, though not one that parity forbids.", "The onsets share the error of HSE06's gap. In our tests on 150 semiconductors to which it gave 1 to 4 eV, HSE06 missed the measured gap by 0.3 eV on average, and was up to about 1 eV too narrow in ionic ones.", "The remaining notes are on the crystal's structure and ground state.", "Without spin–orbit coupling, a narrow gap in r²SCAN+rVV10 of a compound of Sb, Te, Hg or Tl can be too wide as well as too narrow.", "With spin–orbit coupling a gap in r²SCAN+rVV10 is usually too narrow, so it needn't be nearer the real one than the gap without."], "caution": "Some of these results are doubtful; see the notes after them.", "values": {"refractive_index_at_long_wavelengths": 2.83, "electronic_permittivity": 7.98, "refractive_index_at_589_nm": 3.18, "refractive_index_at_589_nm_by_polarisation": {"along a": 3.37, "along b": 3.1, "along c": 3.08}, "birefringence_at_long_wavelengths": 0.145, "birefringence_at_589_nm": 0.29, "abbe_number": null, "onset_of_direct_absorption_at_1_per_μm_eV": 1.3, "onset_above_band_gap_eV": 0.1, "onset_of_direct_absorption_at_10_per_μm_eV": 2.53, "direct_absorption_at_589_nm_per_μm": 6.5, "efficiency_of_an_ideal_solar_cell_0.5_μm_thick_by_direct_absorption_percent": 28.9}, "structure": {"cell": {"a": 4.4, "b": 20.014, "c": 14.002}, "sites": [["Ba", "4a", 0, 0.1224, 0], ["Ba", "4a", 0, 0.1295, 0.3685], ["Sc", "4a", 0, 0.2066, 0.6647], ["Ga", "4a", 0, 0.4386, 0.2582], ["Te", "4a", 0, 0.0502, 0.6483], ["Te", "4a", 0, 0.2954, 0.0284], ["Te", "4a", 0, 0.3099, 0.3121], ["Te", "4a", 0, 0.348, 0.6825], ["Te", "4a", 0, 0.5011, 0.4187]], "relaxed_in": "r²SCAN+rVV10", "starting_structure": "a calculated one from the Alexandria database"}, "ground_state": {"method": "r²SCAN+rVV10", "program": "dft", "energy_above_hull_meV_per_atom": 6, "magnetic_order": "none"}, "notes_on_the_results": {"notes": ["Every transition is moved up by 0.37 eV, which makes the least direct gap 1.19 eV, as in HSE06. That is also its band gap.", "The transition across r²SCAN+rVV10's least direct gap, at Γ, is weak: its Kane energy 2|p|²/m is 0.34 eV, as a mean over polarisations (0.00 along a, 1.0 along b and 0.00 along c). The first transition at that point whose mean Kane energy is 1 eV or more lies 0.07 eV higher.", "The polarisations' onsets lie close together: their spread, from where one reaches 1 per μm to where all do, is 0.07 eV.", "Up to 8 eV, the mean ε₂, smoothed, has a peak of 10 at 5.4 eV.", "Light of 589 nm lies above the direct gap, so the index there is the real part of a complex one, which we haven't tested and which can change fast with the wavelength. The mean index rises by 0.2111 from 656 to 486 nm, for an Abbe number of 10.3, which doesn't count, since the crystal absorbs at or near those wavelengths.", "Sunlight (AM1.5G) offers 40.4 mA/cm² above the band gap of 1.19 eV, of which a film 500 nm thick on a mirror, with no reflection at its front, absorbs 35.0. With only the radiative loss of a perfect absorber with that gap, a film's efficiency would be 28.9%.", "Spin–orbit coupling, which is left out, narrows the least direct gap by 0.27 eV, and may move the onsets by as much. The absorption at 589 nm could then be much stronger."]}, "run_times": {"this_property": ["HSE06 single point with band energies (18 atoms, 24 k-points, bands at 2 k-points): 4.4 min on 32 vCPUs (AMD EPYC).", "r²SCAN+rVV10 single point with independent-particle optics, 2 runs (18 atoms, 81 k-points): 43 s (1 k-point for the optics, 60 empty bands) and 15 min (136 empty bands) on 16 vCPUs.", "Together these used 6.5 vCPU-hours."]}}